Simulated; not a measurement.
{"formula": "YInGa2I6", "space_group": "R3", "property": "orbital make-up of the electronic states", "method": {"name": "r²SCAN+rVV10, with Löwdin's projections of the states", "program": "our DFT code", "known_error": "In our tests on 61 crystals, our DFT code and VASP agreed within 0.05 eV on a centre and 1 point on a share nine times in ten, but another choice of orbitals often changes a share by 10 to 60% of itself, and typically moves a centre by 0.1 eV, or by 0.3 for an early metal's d and 0.7 for a metal's p."}, "notes": ["Our DFT code projects the states on free atoms' orbitals, made orthogonal by Löwdin's method, and our own script averages over energy, so counts and shares are approximate.", "A shell's centre is the mean energy of the middle 80% of its filled states, over all its element's atoms, and its marks are the means around their 10% and 90% points. Its count includes its share of the bonds, so a formally empty shell has one too.", "Energies are from the valence-band top, and states are counted down to −17 eV. A shell may have gaps between its marks, so its centre is a mean and needn't be a level. Weight in a distant band can pull a mark far out, and the centre too.", "The shares of the highest filled and the lowest empty state are means over any states that are degenerate with them. Those within 0.3 eV can differ, since a flatter band nearby can outweigh that state.", "The rest of the states lies in shells that aren't named, such as most elements' outer s, or in no orbital, as between the atoms. Most metals' empty p shells aren't projected on, so their neighbours' counts and shares take in part of that weight.", "The d shell of Y is wide enough to take in part of the neighbours' states, so its weight in the filled states can be too high.", "These states are calculated without spin–orbit coupling, which would split I 5p and In 5p.", "The remaining notes are on the crystal's structure and ground state.", "The gap of a halide in r²SCAN+rVV10 is typically 25 to 35% too narrow, by our tests."], "values": {"filled_shells": {"Y 4d": {"electrons_per_atom": 1.8, "centre_eV": null, "lower_mark_eV": null, "upper_mark_eV": -1.2}, "In 5s": {"electrons_per_atom": 1.9, "centre_eV": -3.19, "lower_mark_eV": -5.0, "upper_mark_eV": -0.7}, "In 5p": {"electrons_per_atom": 0.9, "centre_eV": null, "lower_mark_eV": null, "upper_mark_eV": -2.0}, "Ga 4s": {"electrons_per_atom": 1.9, "centre_eV": -3.83, "lower_mark_eV": -5.7, "upper_mark_eV": -0.6}, "Ga 4p": {"electrons_per_atom": 1.1, "centre_eV": null, "lower_mark_eV": null, "upper_mark_eV": -1.9}, "I 5p": {"electrons_per_atom": 5.2, "centre_eV": -2.56, "lower_mark_eV": -4.2, "upper_mark_eV": -1.3}}, "shares_within_0.3_eV_of_the_valence_band_top_percent": {"I 5p": 52, "Ga 4s": 30, "In 5s": 8, "Y 4d": 5, "Ga 4p": 2, "In 5p": 1, "the rest": 3}, "shares_within_0.3_eV_of_the_conduction_band_bottom_percent": {"Y 4d": 63, "Ga 4p": 13, "In 5p": 12, "I 5p": 5, "the rest": 7}, "shares_of_the_highest_filled_state_percent": {"I 5p": 49, "Ga 4s": 41, "Y 4d": 7, "In 5p": 1, "the rest": 2}, "shares_of_the_lowest_empty_state_percent": {"Y 4d": 63, "In 5p": 17, "Ga 4p": 12, "I 5p": 2, "the rest": 7}}, "structure": {"cell": {"a": 7.993, "c": 22.159}, "sites": [["Y", "3a", 0, 0, 0], ["In", "3a", 0, 0, 0.4926], ["Ga", "3a", 0, 0, 0.1835], ["Ga", "3a", 0, 0, 0.6727], ["I", "9b", 0.0207, 0.3518, 0.5917], ["I", "9b", 0.043, 0.6915, 0.7507]], "relaxed_in": "r²SCAN+rVV10", "starting_structure": "a calculated one from the Alexandria database"}, "ground_state": {"method": "r²SCAN+rVV10", "program": "our DFT code", "energy_above_hull_meV_per_atom": 102, "magnetic_order": "none"}, "notes_on_the_results": {"notes": ["Part of Y 4d lies far down, among the s bands, which pull its lower mark down to −10.8 eV, and can pull its centre too, which comes out at −3.43 eV, so neither is given as a value.", "Part of In 5p lies far down, among the s bands, which pull its lower mark down to −12.7 eV, and can pull its centre too, which comes out at −4.39 eV, so neither is given as a value.", "Part of Ga 4p lies far down, among the s bands, which pull its lower mark down to −12.7 eV, and can pull its centre too, which comes out at −4.37 eV, so neither is given as a value."]}, "run_times": {"this_property": ["Our DFT code, r²SCAN+rVV10 single point with density of states (10 atoms, 4×4×4 k-mesh, 9×9×9 k-mesh for the density of states): 66 s on 16 vCPUs (Intel Xeon)."]}}